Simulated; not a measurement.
{"formula": "NbMnGa2", "space_group": "P4/mmm", "property": "optical response and colour of a metal", "method": {"name": "r²SCAN", "program": "dft", "known_error": "In our tests on 21 metals, its reflectance near 633 nm missed the measured one by 4 percentage points in the median, but by 19 to 28 in copper, TiN and AuAl₂, and in an earlier test by 38 in VN."}, "notes": ["The spectrum is that of independent particles, without local fields or spin–orbit coupling. The free electrons' damping isn't calculated, but taken as 0.1 eV. The transitions between bands are smeared by 0.1 eV, and their lifetimes, which would smooth peaks and dips, are left out.", "A reflectance is a flat surface's at normal incidence, and the colour is that of its mirror reflection in daylight. They and ε are means over polarisations. The film is free-standing and has that mean ε, and the sunlight is AM1.5G. The sphere is far smaller than the wavelength, and a value for a range is a mean over photon energy.", "These are the figures of the magnetic order that is given, and can change much with that order. The plasma energy and colour can be far off if the moments are false.", "The lowest plasmon is taken as the first energy at which ε₁ rises through zero with an ε₂ under 2, or under 5 if that zero is sharp. The strongest peak of energy loss can lie far higher. Over 8 eV ε₁ often grazes zero, so the plasmon can be many eV wide, and another zero could have counted. Its energy hasn't been tested against measurement.", "The remaining notes are on the crystal's structure and ground state.", "r²SCAN can give a metal moments that are too large, or that the real one lacks, and can choose the wrong order."], "structure": {"cell": {"a": 3.971, "c": 3.898}, "sites": [["Nb", "1a", 0, 0, 0], ["Mn", "1c", 0.5, 0.5, 0], ["Ga", "2e", 0, 0.5, 0.5]], "relaxed_in": "r²SCAN", "starting_structure": "a calculated one from the Alexandria database"}, "values": {"unscreened_plasma_energy_of_free_electrons_eV": 3.7, "least_unscreened_plasma_energy_over_polarisations_eV": 3.44, "polarisation_of_plasmon_and_onset": "along c", "lowest_plasmon_eV": 16.14, "interband_onset_eV": null, "reflectance_percent": {"450 nm": 45, "550 nm": 51, "633 nm": 56, "650 nm": 57}, "permittivity_at_633_nm": {"ε1": -1.3, "ε2": 22}, "interband_ε2": {"0.5 eV": 35, "0.75 eV": 36, "1 eV": 33, "1.25 eV": 39, "1.5 eV": 31, "2 eV": 21, "3 eV": 15, "5 eV": 11}, "plasmonic_quality_−ε1/ε2_at_633_nm": 0.06, "colour_CIELAB": {"L*": 77, "a*": 2, "b*": 6, "C*": 7}, "sunlight_absorbed_by_an_opaque_piece_percent": 44, "daylight_through_a_10_nm_film_percent": 26, "width_of_hyperbolic_range_eV": 0.0, "absorption_of_a_small_sphere_in_water_um2_per_um3": {"400 to 700 nm": 14, "700 to 1350 nm": 4.4}, "mean_interband_ε2_from_800_to_2500_nm": 35}, "ground_state": {"method": "r²SCAN", "program": "dft", "energy_above_hull_meV_per_atom": 11, "magnetic_order": "antiferromagnetic"}, "notes_on_the_results": {"notes": ["The free electrons' plasma energy is 3.70 eV (3.4 across c and 4.2 along c). The plasmon is given for light polarised along c, where the crystal conducts best. That polarisation's ε₁ first rises through zero at 1.09 eV, but with an ε₂ of 25 that is too damped to count as a plasmon. The lowest zero that is sharp, or has little loss, is the plasmon at 16.14 eV.", "Up to 8 eV, the mean ε₂ of the transitions between bands has a local peak of 39 at 1.2 eV. For light polarised along c, the ε₂ of the transitions between bands is already over 1 at 0.3 eV, the lowest energy that is looked at, so no onset is given. A clear window, in which it stays under 1 just above the plasmon, is looked for only where the plasmon lies under 5 eV.", "At 633 nm, by axis, ε is −2.8 + 23i across c and 1.6 + 20i along c. Depending on the polarisation, it reflects 58% across c and 53% along c, a contrast of 5 points.", "The absorption of a small sphere of it in water has no strong, clear peak between 0.5 and 5 eV, but rises to 41 μm² per μm³ by 5 eV. The sphere's plasmon needs ε₁ near −3.5 and a small ε₂.", "From 1.50 eV to 2.45 eV, ε₁ is negative for one polarisation and positive for another, and that is the widest of several such stretches. But to count as hyperbolic it has to be larger in size than ε₂ in both, and no such range is 0.05 eV wide. Within that stretch it comes nearest at 1.93 eV, where ε is −2.6 + 24i across c and 2.2 + 21i along c."]}, "run_times": {"this_property": ["r²SCAN single point with independent-particle optics (8 atoms, 12×12×12 k-mesh, 114 bands, k·p interpolation between the k-points, spin-polarised): 79 s on 16 vCPUs (AMD EPYC)."]}}